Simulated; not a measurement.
{"molecule": "MoF3Cl2", "what": "The cross section and rate for the ionisation of dichlorotrifluoromolybdenum by electrons, with its polarisability, in the gas", "formula": "Cl2F3Mo", "about": "Each species is calculated as one molecule in vacuum, in its lowest form found. Molecules are chosen to fill series, and some have never been made.", "series": ["The ions of MF3Cl2, in the gas", "The ions of MoFₙCl2, in the gas", "The ions of MoF₅₋ₙClₙ, in the gas", "The ions of MoF3Clₙ, in the gas"], "method": {"structure": "The lowest form found of the neutral, a doublet, from starts that the learned potential OrbMol-v2 proposed. It was relaxed in ωB97X-D3(BJ), in PySCF.", "cross_section": "The binary-encounter-Bethe (BEB) model of Kim and Rudd (Phys. Rev. A 50, 3954), a formula with no fitted constant, on the binding and kinetic energies of Hartree–Fock orbitals from PySCF 2.15.1. Those are in def2-TZVP. The level with the largest share (66%) of the orbital that ωB97X-D3(BJ)'s ion lacks is moved to ωB97M-V's vertical ionisation energy, as is any that lies above that, and the others keep Hartree–Fock's energies, which are often too deep. The rates depend strongly on those levels, so they're rougher than the peak. It's the total over all the ions that a collision gives, but leaves out excitation followed by autoionisation. Orbitals of like energies are listed together. Atoms beyond Ne have that basis uncontracted, and SBKJC core potentials, after Huo and Kim (Chem. Phys. Lett. 319, 576). Ionisation from those cores is left out.", "on_G₀W₀'s_levels": "The same sum, on ωB97X-D3(BJ)'s orbitals in that basis, with their binding energies from PySCF's G₀W₀ (density-fitted, by analytic continuation), and with no level moved. Each estimates a band of the photoelectron spectrum, without spin–orbit coupling, though beyond about 20 eV a real band often breaks up into satellites. Levels that DFT puts deeper than 40 eV only keep DFT's energies, and are marked so. A level's make-up is Löwdin's, in the free atoms' orbitals. Each spin has levels of its own, which only roughly stand for the ion's multiplets.", "dipole_and_polarisability": "ωB97M-V without its VV10 term, in PySCF, with all electrons in x2c-TZVPPall and diffuse functions. The polarisability is the electronic part alone, from the dipole in small static fields."}, "checks_against_measurements": ["On 1 measured peak cross section of a transition metal's compound, BEB on Hartree–Fock's levels is off by 0.30 Å² (2.0%), but that is too few to judge. BEB on G₀W₀'s levels is off by 9.7%.", "The rates, and the cross sections away from the peak, aren't checked.", "On 23 measured first photoelectron bands of transition metals' compounds (mostly closed shells), G₀W₀ is off by a mean of 0.25 eV (2.6%) and at most 0.7 eV, which passes the limit of 5% that was set beforehand. Their deeper levels aren't checked.", "On 16 measured polarisabilities (of hydrides, halides, three metallocenes and OsO4), ωB97M-V is off by a mean of 0.31 Å³ (3.6%), which passes the limit of 6% that was set beforehand, as do its trends. It had no case like this one, so this counts as unchecked."], "doubts": ["Some of these results are doubtful; see the notes after them."], "vertical_ionisation_energy_eV": {"ωB97M-V": 10.17, "PBE0-D3(BJ)": 9.91, "r²SCAN-D4": 9.44, "B2GP-PLYP-D3(BJ)": 9.57, "CCSD(T)": 9.81}, "Hartree–Fock_orbitals_[binding_eV,kinetic_eV,electrons]": [[12.7, 25.4, 1], [12.7, 40.3, 1, "moved to the ionisation energy"], [13.2, 27.0, 2], [13.5, 30.0, 1], [14.2, 32.7, 1], [14.4, 26.1, 2], [14.6, 37.6, 1], [14.8, 32.7, 1], [15.9, 41.9, 1], [16.0, 31.2, 1], [16.4, 52.6, 1], [17.4, 85.3, 2], [17.7, 75.3, 1], [19.0, 80.0, 4], [19.3, 86.0, 1], [19.7, 79.0, 3], [20.6, 74.7, 5], [21.5, 79.0, 2], [29.9, 16.1, 2], [30.9, 16.3, 2], [42.4, 106.1, 2], [43.7, 108.3, 2], [44.5, 105.8, 2], [56.0, 51.2, 2], [58.5, 51.2, 4], [89.1, 33.4, 2], [716.7, 1013.4, 6]], "BEB_cross_section_Å²": {"12 eV": 0.102, "15 eV": 0.608, "20 eV": 2.51, "30 eV": 6.25, "50 eV": 9.95, "70 eV": 11.2, "100 eV": 11.6, "200 eV": 9.96, "500 eV": 6.27, "1000 eV": 3.91}, "its_peak": {"eV": 94, "Å²": 11.6}, "BEB_rate_coefficient_for_Maxwellian_electrons_m³_per_s": {"kT = 2 eV": {"value": 1e-16, "with_the_methods'_highest_and_lowest_ionisation_energies": [1e-16, 1.3e-16]}, "kT = 3 eV": {"value": 1.1e-15, "with_the_methods'_highest_and_lowest_ionisation_energies": [1.1e-15, 1.2e-15]}, "kT = 5 eV": {"value": 9.2e-15, "with_the_methods'_highest_and_lowest_ionisation_energies": [9.2e-15, 9.8e-15]}, "kT = 10 eV": {"value": 6e-14, "with_the_methods'_highest_and_lowest_ionisation_energies": [6e-14, 6.2e-14]}}, "on_G₀W₀'s_levels": {"G₀W₀_levels_[binding_eV,kinetic_eV,electrons,make-up]": [[10.1, 57.5, 1, "45% Mo 4d, 42% Cl 3p"], [11.8, 26.4, 1, "97% Cl 3p"], [12.2, 29.2, 3, "91% Cl 3p"], [13.1, 42.1, 2, "70% Cl 3p, 22% F 2p"], [13.3, 30.0, 2, "86% Cl 3p"], [13.4, 44.1, 1, "66% Cl 3p, 29% F 2p"], [13.8, 52.3, 1, "49% Cl 3p, 39% F 2p"], [14.6, 86.5, 2, "96% F 2p"], [14.7, 35.1, 2, "72% Cl 3p"], [15.2, 67.2, 1, "70% F 2p"], [15.7, 75.0, 1, "78% F 2p"], [16.3, 76.4, 2, "81% F 2p"], [16.4, 87.5, 2, "98% F 2p"], [16.8, 75.0, 3, "78% F 2p"], [17.0, 68.7, 1, "67% F 2p, 27% Mo 4d"], [17.7, 72.6, 3, "74% F 2p, 23% Mo 4d"], [17.8, 77.9, 1, "74% F 2p, 21% Mo 4d"], [18.4, 79.6, 2, "76% F 2p"], [25.2, 16.3, 2, "91% Cl 3s"], [26.0, 16.4, 2, "89% Cl 3s"], [35.8, 107.5, 2, "91% F 2s"], [37.3, 108.7, 4, "89% F 2s"], [49.8, 50.6, 2, "96% Mo 4p", "DFT's"], [51.1, 50.6, 4, "96% Mo 4p", "DFT's"], [77.7, 33.4, 2, "98% Mo 4s", "DFT's"], [675.0, 1012.9, 6, "100% F 1s", "DFT's"]], "BEB_cross_section_Å²": {"12 eV": 0.0911, "15 eV": 1.06, "20 eV": 3.81, "30 eV": 8.26, "50 eV": 12.4, "70 eV": 13.7, "100 eV": 13.9, "200 eV": 11.8, "500 eV": 7.35, "1000 eV": 4.56}, "its_peak": {"eV": 90, "Å²": 14.0}, "BEB_rate_coefficient_for_Maxwellian_electrons_m³_per_s": {"kT = 2 eV": 1.5e-16, "kT = 3 eV": 1.6e-15, "kT = 5 eV": 1.3e-14, "kT = 10 eV": 8e-14}, "agreement": "Its first level, at 10.15 eV, is within 1% of ωB97M-V's vertical ionisation energy. Its peak is 21% above that on Hartree–Fock's levels, and its rate at kT = 3 eV is 51% above theirs."}, "in_ωB97M-V": {"dipole_moment_D": 0.34, "mean_polarisability_Å³": 10.9}, "atoms_in_ωB97X-D3(BJ)_Å": "Mo 0.000 0.000 0.000; F -1.298 -0.159 -1.235; F -1.028 -1.085 1.126; F 0.228 1.122 1.386; Cl 1.553 -1.563 -0.121; Cl 1.157 1.411 -1.364", "notes_on_the_results": {"doubts": ["ωB97M-V is 0.36 eV from CCSD(T) for the vertical ionisation energy, so the main value is unsure.", "CCSD(T) is unsure, since its triples move it by 0.78 eV for the vertical ionisation energy."]}, "run_times": ["ωB97X-D3(BJ) relaxations of a neutral species, with its vibrations, and its single points in four functionals and with spin–orbit coupling, and its ions at that structure, its Hartree–Fock orbitals and its dipole in small fields, in PySCF (6 atoms): 912 s on 8 vCPUs (AMD EPYC).", "ωB97X-D3(BJ) single points of a neutral and its cation, with the neutral's Hartree–Fock orbitals and G0W0 levels, in PySCF (6 atoms): 209 s on 4 vCPUs (Intel Xeon)."]}